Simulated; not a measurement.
{"formula": "NbV2W", "space_group": "P4/mmm", "property": "orbital make-up of the electronic states", "method": {"name": "r²SCAN, with Löwdin's projections of the states", "program": "our DFT code", "known_error": "In our tests on 61 crystals, our DFT code and VASP agreed within 0.05 eV on a centre and 1 point on a share nine times in ten, but another choice of orbitals often changes a share by 10 to 60% of itself, and typically moves a centre by 0.1 eV, or by 0.3 for an early metal's d and 0.7 for a metal's p."}, "notes": ["Our DFT code projects the states on free atoms' orbitals, made orthogonal by Löwdin's method, and our own script averages over energy, so counts and shares are approximate.", "A shell's centre is the mean energy of the middle 80% of its filled states, over all its element's atoms, and its marks are the means around their 10% and 90% points. Its count includes its share of the bonds, so a formally empty shell has one too.", "Energies are from the Fermi level, and states are counted down to −17 eV. A shell may have gaps between its marks, so its centre is a mean and needn't be a level. Weight in a distant band can pull a mark far out, and the centre too.", "Densities of states are of both spins, and are converged to about 5%, except beside narrow peaks and in dips. Those at the Fermi level are averaged over about 0.1 eV, so beside a steep edge they take in its tail.", "The rest of the states lies in shells that aren't named, such as most elements' outer s, or in no orbital, as between the atoms. Most metals' empty p shells aren't projected on, so their neighbours' counts and shares take in part of that weight.", "These states are calculated without spin–orbit coupling, which would split W 5d."], "caution": "The crystal's structure or ground state is in some doubt; see the notes after the results.", "values": {"filled_shells": {"Nb 4d": {"electrons_per_atom": 4.4, "centre_eV": -1.84, "lower_mark_eV": -3.6, "upper_mark_eV": -0.4}, "V 3d": {"electrons_per_atom": 3.9, "centre_eV": -1.47, "lower_mark_eV": -3.4, "upper_mark_eV": -0.3}, "W 5d": {"electrons_per_atom": 5.0, "centre_eV": -2.18, "lower_mark_eV": -3.8, "upper_mark_eV": -0.6}}, "states_at_the_fermi_level_per_eV_per_atom": 1.15, "mean_states_per_eV_per_atom_in_ranges_from_the_fermi_level": {"−1.5 to 0 eV": 1.41, "−0.3 to 0 eV": 1.41, "0 to 0.3 eV": 0.97, "0 to 1.5 eV": 0.62}, "shares_at_the_fermi_level_percent": {"V 3d": 52, "Nb 4d": 18, "W 5d": 15, "the rest": 14}, "states_at_the_fermi_level_per_eV_per_atom_of_its_element": {"Nb 4d": 0.85, "V 3d": 1.21, "W 5d": 0.7}}, "structure": {"cell": {"a": 3.101, "c": 6.271}, "sites": [["Nb", "1a", 0, 0, 0], ["V", "2h", 0.5, 0.5, 0.2605], ["W", "1b", 0, 0, 0.5]], "relaxed_in": "r²SCAN", "starting_structure": "a calculated one from the Alexandria database"}, "ground_state": {"method": "r²SCAN", "program": "our DFT code", "energy_above_hull_meV_per_atom": 80, "magnetic_order": "antiferromagnetic", "kind_of_order_is_decided_in_this_method": false}, "notes_on_the_results": {"notes": ["Within 1.5 eV of the Fermi level the density of states, per eV and atom and averaged over about 0.1 eV, is highest (1.74) at −0.35 eV. It stays above half of that from −2.08 to +0.23 eV, which reaches beyond those 1.5 eV. Within 1.5 eV of the Fermi level it is lowest (0.47) at +0.90 eV.", "The remaining notes are on the crystal's structure and ground state.", "The magnetic order is undecided, since the lowest states are too close to rank with confidence. DFT often gives a metal weak moments that the real one lacks, so this one's may not be real."]}, "run_times": {"this_property": ["Our DFT code, r²SCAN single point with density of states (8 atoms, 9×9×9 k-mesh, 16×16×16 k-mesh for the density of states, spin-polarised): 16 s on 16 vCPUs (AMD EPYC)."]}}